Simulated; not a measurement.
{"formula": "Mg3Pd", "space_group": "P6_3/mmc", "property": "Bader charges", "method": {"name": "r²SCAN, with Bader's analysis of the density", "program": "our DFT code", "known_error": "In our tests on over 100 crystals, our DFT code's and VASP's mean charges of an element differed by 0.01 e in the median, and by about 0.3 e at most, in perchlorates, where our DFT code's match a calculation with all the electrons."}, "notes": ["A Bader charge is not an oxidation state: in a salt it's usually smaller, and in an alloy it also counts how the atoms share the space.", "Our own script averages the atoms' charges, and gives any maximum of the density on a bond between two like atoms of a non-metal or metalloid to those atoms.", "Electrons between the atoms, as in an electride, count as an atom's unless the density has a maximum there.", "The remaining notes are on the crystal's structure and ground state.", "A real form can lie above another if it is made at high pressure or temperature. DFT can also misrank two forms, as r²SCAN puts rutile above anatase, and hcp Co above bcc."], "caution": "The crystal's structure or ground state is in some doubt; see the notes after the results.", "values": {"mean_charges_e": {"Mg": 1.41, "Pd": -4.23}, "mean_basin_volumes_Å3": {"Mg": 8.1, "Pd": 53.3}}, "structure": {"cell": {"a": 4.636, "c": 8.33}, "sites": [["Mg", "2b", 0, 0, 0.25], ["Mg", "4f", "1/3", "2/3", 0.5759], ["Pd", "2c", "1/3", "2/3", 0.25]], "relaxed_in": "r²SCAN", "starting_structure": "a calculated one from the Materials Project"}, "ground_state": {"method": "r²SCAN", "program": "our DFT code", "energy_above_hull_meV_per_atom": 26, "magnetic_order": "none"}, "notes_on_the_results": {"notes": ["The remaining notes are on the crystal's structure and ground state.", "Another structure of this formula, a measured one (COD 8102899) in space group P6_3cm, lies 23 meV per atom below the crystal."]}, "run_times": {"this_property": ["Our DFT code, r²SCAN single point with Bader charges (8 atoms, 726 k-points): 12 s on 4 vCPUs (AMD EPYC)."]}}